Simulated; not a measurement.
{"formula": "K2UOS3", "space_group": "Immm", "property": "band gap", "method": {"name": "HSE06, without phonons or spin–orbit coupling, but for the values that name the coupling", "program": "dft", "known_error": "In our three tests on gaps that end in an empty f level, HSE06 without spin–orbit coupling lay 0 to 1.1 eV above the measured optical gap."}, "notes": ["The change that spin–orbit coupling makes to the gap is from HSE06 made self-consistent with it.", "Coordinates of k are in the reciprocal axes of the conventional cell."], "values": {"band_gap_eV": 1.68, "gap_type": "direct", "valence_top_at": "zone-boundary point k = (0.5, 0.5, 0)", "conduction_bottom_at": "zone-boundary point k = (0.5, 0.5, 0)", "least_direct_gap_eV": 1.68, "band_gap_with_spin_orbit_eV": 1.33, "least_direct_gap_with_spin_orbit_eV": 1.33}, "structure": {"cell": {"a": 4.155, "b": 5.216, "c": 16.35}, "sites": [["K", "4i", 0, 0, 0.3464], ["U", "2a", 0, 0, 0], ["O", "2b", 0, 0.5, 0.5], ["S", "2d", 0.5, 0, 0.5], ["S", "4i", 0, 0, 0.1517]], "relaxed_in": "r²SCAN+rVV10", "starting_structure": "a calculated one from the Alexandria database"}, "ground_state": {"method": "r²SCAN+rVV10", "program": "dft", "energy_above_hull_meV_per_atom": 51, "band_gap_eV": 0.91, "band_gap_with_spin_orbit_eV": 0.58, "magnetic_order": "none"}, "run_times": {"this_property": ["HSE06 single point with band energies, 2 runs (7 atoms): 27 s (25 k-points, bands at 1 k-point) and 64 s (100 k-points, bands at 3 k-points) on 16 vCPUs (AMD EPYC).", "HSE06+SOC single point with band energies (7 atoms, 25 k-points, bands at 1 k-point): 87 s on 16 vCPUs (AMD EPYC).", "Together these used 47 vCPU-minutes."]}}